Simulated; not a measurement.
{"formula": "Y6Sn2BiTe3", "space_group": "C2/m", "property": "orbital make-up of the electronic states", "method": {"name": "r²SCAN+rVV10, with Löwdin's projections of the states", "program": "our DFT code", "known_error": "In our tests on 61 crystals, our DFT code and VASP agreed within 0.05 eV on a centre and 1 point on a share nine times in ten, but another choice of orbitals often changes a share by 10 to 60% of itself, and typically moves a centre by 0.1 eV, or by 0.3 for an early metal's d and 0.7 for a metal's p."}, "notes": ["Our DFT code projects the states on free atoms' orbitals, made orthogonal by Löwdin's method, and our own script averages over energy, so counts and shares are approximate.", "A shell's centre is the mean energy of the middle 80% of its filled states, over all its element's atoms, and its marks are the means around their 10% and 90% points. Its count includes its share of the bonds, so a formally empty shell has one too.", "Energies are from the Fermi level, and states are counted down to −17 eV. A shell may have gaps between its marks, so its centre is a mean and needn't be a level. Weight in a distant band can pull a mark far out, and the centre too.", "Densities of states are of both spins, and are converged to about 5%, except beside narrow peaks and in dips. Those at the Fermi level are averaged over about 0.1 eV, so beside a steep edge they take in its tail.", "The rest of the states lies in shells that aren't named, such as most elements' outer s, or in no orbital, as between the atoms. Most metals' empty p shells aren't projected on, so their neighbours' counts and shares take in part of that weight.", "The d shell of Y is wide enough to take in part of the neighbours' states, so its weight in the filled states and at the Fermi level can be too high.", "These states are calculated without spin–orbit coupling, which would split Bi 6p, Sn 5p and Te 5p."], "values": {"filled_shells": {"Y 4d": {"electrons_per_atom": 2.0, "centre_eV": -2.81, "lower_mark_eV": null, "upper_mark_eV": -0.8}, "Sn 5s": {"electrons_per_atom": 1.4, "centre_eV": -7.41, "lower_mark_eV": -7.9, "upper_mark_eV": -6.1}, "Sn 5p": {"electrons_per_atom": 3.3, "centre_eV": -1.76, "lower_mark_eV": -3.5, "upper_mark_eV": -1.0}, "Bi 6s": {"electrons_per_atom": 1.6, "centre_eV": -11.32, "lower_mark_eV": -11.4, "upper_mark_eV": -10.9}, "Bi 6p": {"electrons_per_atom": 3.9, "centre_eV": -2.71, "lower_mark_eV": -4.3, "upper_mark_eV": -1.7}, "Te 5s": {"electrons_per_atom": 1.7, "centre_eV": -12.44, "lower_mark_eV": -12.7, "upper_mark_eV": -12.0}, "Te 5p": {"electrons_per_atom": 4.6, "centre_eV": -4.12, "lower_mark_eV": -5.1, "upper_mark_eV": -2.8}}, "states_at_the_fermi_level_per_eV_per_atom": 0.2, "mean_states_per_eV_per_atom_in_ranges_from_the_fermi_level": {"−1.5 to 0 eV": 0.37, "−0.3 to 0 eV": 0.18, "0 to 0.3 eV": 0.28, "0 to 1.5 eV": 0.52}, "shares_at_the_fermi_level_percent": {"Y 4d": 79, "Sn 5p": 8, "Te 5p": 5, "Bi 6p": 3, "the rest": 5}, "states_at_the_fermi_level_per_eV_per_atom_of_its_element": {"Y 4d": 0.31, "Sn 5s": 0.001, "Sn 5p": 0.09, "Bi 6s": 0.001, "Bi 6p": 0.061, "Te 5s": 0.002, "Te 5p": 0.043}}, "structure": {"cell": {"a": 19.141, "b": 4.39, "c": 8.785, "beta": 103.16}, "sites": [["Y", "4i", 0.1669, 0, 0.0959], ["Y", "4i", 0.1702, 0, 0.5753], ["Y", "4i", 0.4946, 0, 0.7501], ["Sn", "4i", 0.3332, 0, 0.6665], ["Bi", "2a", 0, 0, 0], ["Te", "2c", 0, 0, 0.5], ["Te", "4i", 0.3353, 0, 0.1661]], "relaxed_in": "r²SCAN+rVV10", "starting_structure": "a calculated one from the Alexandria database"}, "ground_state": {"method": "r²SCAN+rVV10", "program": "our DFT code", "energy_above_hull_meV_per_atom": 3, "magnetic_order": "none"}, "notes_on_the_results": {"notes": ["Part of Y 4d lies far down, among the s bands, which pull its lower mark down to −7.8 eV, so that isn't given as a value.", "Within 1.5 eV of the Fermi level the density of states, per eV and atom and averaged over about 0.1 eV, is highest (0.98) at the upper end of that range. Within 1.5 eV of the Fermi level it is lowest (0.12) at −0.45 eV."]}, "run_times": {"this_property": ["Our DFT code, r²SCAN+rVV10 single point with density of states (12 atoms, 256 k-points, 1,800-point k-mesh for the density of states): 98 s on 16 vCPUs (AMD EPYC)."]}}